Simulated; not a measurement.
{"formula": "BaAu2Ge", "space_group": "I-4m2", "property": "electric field gradients and quadrupole couplings", "method": {"name": "r²SCAN", "program": "dft", "known_error": "These runs use's own PAW data, which differ from the ground state's."}, "notes": ["The gradients are for atoms at rest. Vzz is the tensor's principal value of largest size. A coupling is the size of eQVzz/h, for the isotope's tabulated quadrupole moment Q (Stone, IAEA, INDC(NDS)-0833, 2021).", "Spin–orbit coupling is left out, which can move the gradients at and beside Au. In our tests it moved some heavy elements' by next to nothing, and Bi's in Bi₂Se₃ by over half."], "caution": "Some of these results are doubtful; see the notes after them.", "values": {"sites": {"Ba": {"Vzz_1e21_V_per_m2": -2.98, "asymmetry": 0.0, "isotope": "137Ba", "quadrupole_coupling_size_MHz": 17.0, "highest_NQR_line_MHz": 8.51}, "Au": {"Vzz_1e21_V_per_m2": -47.3, "asymmetry": 0.47, "Vzz_axis": "at right angles to c", "isotope": "197Au", "quadrupole_coupling_size_MHz": 626, "highest_NQR_line_MHz": 324}, "Ge": {"Vzz_1e21_V_per_m2": 0.21, "asymmetry": 0.0, "isotope": "73Ge", "quadrupole_coupling_size_MHz": 0.998, "highest_NQR_line_MHz": 0.166}}}, "structure": {"cell": {"a": 4.699, "c": 9.714}, "sites": [["Ba", "2a", 0, 0, 0], ["Au", "4e", 0, 0, 0.352], ["Ge", "2c", 0, 0.5, 0.25]], "relaxed_in": "r²SCAN", "starting_structure": "a guess, made by putting other elements into another crystal's structure, and relaxing or resizing it with learned potentials"}, "ground_state": {"method": "r²SCAN", "program": "dft", "energy_above_hull_meV_per_atom": 8, "magnetic_order": "none"}, "notes_on_the_results": {"notes": ["By Löwdin's projections in the DFT code, Au's d orbitals hold 9.68 electrons, and dxy + dx²−y² − (dxz + dyz)/2 − dz² is +0.12, with z along the axis of Vzz. These counts move charge from anions to cations, so they compare only between sites with like neighbours, and to about 0.03 electron. A positive imbalance makes Vzz more positive, but uneven p orbitals, which aren't counted, often outweigh it.", "The gradient at Au is less sure than the known error says. Those of linear gold(I) were 11 to 38% too small, and those of square-planar gold(III) up to 1.9 mm/s off, most of all where the measured one is near zero.", "At Ba and Ge, a coarser mesh of k-points may change the gradient by up to a quarter, or by 0.04 × 10²¹ V/m² where it is small."]}, "run_times": {"this_property": ["r²SCAN single point with electric field gradients (4 atoms, 9,216 k-points): 96 s on 4 vCPUs (Intel Xeon).", "r²SCAN single point with electric field gradients on a coarser k-mesh as a check (4 atoms, 3,888 k-points): 59 s on 4 vCPUs (Intel Xeon).", "r²SCAN single point (4 atoms, 2,025 k-points): 37 s on 4 vCPUs (AMD EPYC).", "Together these used 13 vCPU-minutes."]}}